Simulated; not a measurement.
{"formula": "Cu3Fe(PO4)4", "space_group": "Pm", "property": "band gap", "method": {"name": "HSE06, without phonons or spin–orbit coupling", "program": "dft", "known_error": "In our tests on 44 magnetic insulators of 3d metals, HSE06 missed the measured gap, mostly an edge of absorption, by 0.7 eV on average, and was usually too wide."}, "notes": ["Whether the gap is direct is judged in the zone of the magnetic cell, which is twice as large as the crystal's primitive cell and folds its bands.", "HSE06 can hold up moments and open a false gap in a compound that is really a metal, as many with one d electron or a mixed valence are.", "The remaining notes are on the crystal's structure and ground state.", "r²SCAN binds monovalent Cu in oxides too weakly against divalent Cu and the metal, by about 0.1 eV for each Cu atom in our test against measurement. So it makes Cu₂O unstable against CuO and Cu, though the real one is stable.", "r²SCAN+U can choose the wrong magnetic order, or give one to a crystal that really has none."], "structure": {"cell": {"a": 5.059, "b": 5.923, "c": 9.924, "beta": 93.05}, "sites": [["Cu", "1a", 0, 0, 0], ["Cu", "1a", 0.2303, 0, 0.499], ["Cu", "1b", 0.502, 0.5, 0.8786], ["Fe", "1b", 0.835, 0.5, 0.3978], ["P", "1a", 0.4189, 0, 0.8037], ["P", "1a", 0.7984, 0, 0.2929], ["P", "1b", 0.3251, 0.5, 0.5805], ["P", "1b", 0.9519, 0.5, 0.0791], ["O", "1a", 0.1024, 0, 0.3265], ["O", "1a", 0.1231, 0, 0.8285], ["O", "1a", 0.447, 0, 0.6497], ["O", "1a", 0.7754, 0, 0.1376], ["O", "1b", 0.0097, 0.5, 0.2308], ["O", "1b", 0.2723, 0.5, 0.7308], ["O", "1b", 0.6152, 0.5, 0.5569], ["O", "1b", 0.6494, 0.5, 0.0512], ["O", "2c", 0.0876, 0.2997, 0.0112], ["O", "2c", 0.1582, 0.307, 0.5073], ["O", "2c", 0.5749, 0.1986, 0.8687], ["O", "2c", 0.6686, 0.209, 0.3517]], "relaxed_in": "r²SCAN+U (U = 2.5 eV on Fe)", "starting_structure": "a calculated one from the Materials Project"}, "values": {"band_gap_eV": 1.2, "gap_type": "direct", "least_direct_gap_eV": 1.2, "sizes_of_the_largest_moments_within_atomic_spheres_μB": {"Fe": 4.0}}, "ground_state": {"method": "r²SCAN+U", "program": "dft", "energy_above_hull_meV_per_atom": 76, "band_gap_eV": 0.05, "magnetic_order": "antiferromagnetic"}, "run_times": {"this_property": ["HSE06 single point with band energies, 2 runs (48 atoms, 18 k-points, spin-polarised): 2.5 min (bands at 4 k-points) and 3.0 min (bands at 5 k-points) on 32 vCPUs (AMD EPYC)."]}}